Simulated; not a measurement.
{"formula": "La2Ag2Si3", "space_group": "Cmcm", "property": "electric field gradients and quadrupole couplings", "method": {"name": "r²SCAN", "program": "dft", "known_error": "In our tests on 74 crystals, 83 quadrupole couplings of various elements lay typically 10% from the measured ones, and within 25% four times in five, though small ones can be far off."}, "notes": ["The gradients are for atoms at rest. Vzz is the tensor's principal value of largest size. A coupling is the size of eQVzz/h, for the isotope's tabulated quadrupole moment Q (Stone, IAEA, INDC(NDS)-0833, 2021). A site's number counts its element's sites in the structure's order."], "caution": "Some of these results are doubtful; see the notes after them.", "structure": {"cell": {"a": 4.537, "b": 18.782, "c": 7.046}, "sites": [["La", "4c", 0, 0.0525, 0.25], ["La", "4c", 0, 0.843, 0.25], ["Ag", "8f", 0, 0.3152, 0.5555], ["Si", "4c", 0, 0.2217, 0.25], ["Si", "8f", 0, 0.4445, 0.0792]], "relaxed_in": "r²SCAN", "starting_structure": "a guess, made by putting other elements into a known structure and scaling its cell"}, "values": {"sites": {"La1": {"Vzz_1e21_V_per_m2": 3.25, "asymmetry": 0.49, "Vzz_axis": "along a", "isotope": "139La", "quadrupole_coupling_size_MHz": 16.2, "highest_NQR_line_MHz": 3.38}, "La2": {"Vzz_1e21_V_per_m2": 5.22, "asymmetry": 0.4, "Vzz_axis": "along c", "isotope": "139La", "quadrupole_coupling_size_MHz": 26.0, "highest_NQR_line_MHz": 5.48}, "Ag": {"Vzz_1e21_V_per_m2": -2.69, "asymmetry": 0.25}, "Si1": {"Vzz_1e21_V_per_m2": -3.29, "asymmetry": 0.56}, "Si2": {"Vzz_1e21_V_per_m2": -2.41, "asymmetry": 0.74}}}, "ground_state": {"method": "r²SCAN", "program": "dft", "energy_above_hull_meV_per_atom": 31, "magnetic_order": "none"}, "notes_on_the_results": {"notes": ["At Ag, Si1 and Si2, a coarser mesh of k-points may change the gradient by up to a quarter, or by 0.04 × 10²¹ V/m² where it is small."]}, "run_times": {"this_property": ["r²SCAN single point with electric field gradients, 2 runs (14 atoms): 11 s (360 k-points) and 19 s (756 k-points) on 16 vCPUs (AMD EPYC)."]}}